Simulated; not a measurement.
{"formula": "Ba4AlSbO8", "space_group": "Cmmm", "property": "electronic permittivity and Born charges", "method": {"name": "HSE06 perturbation theory, with the ions held, on the structure from r²SCAN", "program": "dft", "known_error": "In our tests of HSE06 on 19 crystals without moments, the electronic permittivity was typically 2% from the measured one, and at worst 35% too low."}, "notes": ["The indices and the reflectance, at normal incidence, hold well below the gap and above the vibrations, and the polarisability is by Clausius and Mossotti's relation. A single permittivity is a mean over directions, and the single index and the reflectance follow from the mean electronic permittivity. The principal indices are listed lowest first, and the birefringence is their spread.", "Tensors have x along a and y in the plane of a and b, and a Born tensor is that of the atom at its site's listed position, with a row for each direction of the field. An element's sites are numbered in the structure's order.", "The structure's stability wasn't tested in HSE06.", "The values leave out spin–orbit coupling.", "The remaining notes are on the crystal's structure and ground state.", "The gap in r²SCAN is typically 20 to 30% too narrow, by our tests."], "caution": "Some of these results are doubtful; see the notes after them.", "values": {"electronic_permittivity": 3.75, "refractive_index": 1.94, "principal_refractive_indices": [1.931, 1.938, 1.939], "birefringence": 0.009, "reflectance_below_the_gap": 0.102, "electronic_polarisability_Å3_per_formula_unit": 24.5, "electronic_permittivity_tensor": [[3.76, 0, 0], [0, 3.73, 0], [0, 0, 3.75]], "born_charges_e": [{"site": "Ba1", "mean": 2.7, "tensor": [[2.66, 0, 0], [0, 2.76, 0], [0, 0, 2.67]]}, {"site": "Ba2", "mean": 2.73, "tensor": [[2.71, 0, 0], [0, 2.79, 0], [0, 0, 2.68]]}, {"site": "Al", "mean": 3.41, "tensor": [[3.67, 0, 0], [0, 2.84, 0], [0, 0, 3.73]]}, {"site": "Sb", "mean": 4.45, "tensor": [[4.7, 0, 0], [0, 4.06, 0], [0, 0, 4.59]]}, {"site": "O1", "mean": -2.43, "tensor": [[-2.36, 0, 0], [0, -2.56, 0], [0, 0, -2.37]]}, {"site": "O2", "mean": -2.3, "tensor": [[-2.06, 0, 0], [0, -2.79, 0], [0, 0, -2.06]]}, {"site": "O3", "mean": -2.31, "tensor": [[-2.57, 0, -0.48], [0, -1.83, 0], [-0.48, 0, -2.54]]}]}, "structure": {"cell": {"a": 5.702, "b": 13.236, "c": 5.696}, "sites": [["Ba", "4i", 0, 0.3521, 0], ["Ba", "4j", 0, 0.1441, 0.5], ["Al", "2a", 0, 0, 0], ["Sb", "2c", 0.5, 0, 0.5], ["O", "4i", 0, 0.1434, 0], ["O", "4j", 0, 0.3487, 0.5], ["O", "8o", 0.2512, 0, 0.2513]], "relaxed_in": "r²SCAN", "starting_structure": "a calculated one, made by putting other elements into a structure from the Materials Project or the Crystallography Open Database and relaxing it with the learned potential PET-OMat"}, "ground_state": {"method": "r²SCAN", "program": "dft", "energy_above_hull_meV_per_atom": 0, "magnetic_order": "none"}, "notes_on_the_results": {"notes": ["Those differ slightly, which adds to the error of any difference between the runs, and can by itself fail a check.", "The field's k-mesh was a little too coarse. So HSE06's response is corrected by two thirds of the change that r²SCAN shows from that mesh to a converged one, since HSE06's electronic permittivity changed by about that share in our tests. Uncorrected, the mean electronic permittivity is 3.72."]}, "run_times": {"this_property": ["HSE06 single point (14 atoms, 16 k-points): 9 s on 16 vCPUs (AMD EPYC).", "HSE06 DFPT permittivity and Born charges with their ground state (14 atoms, 16 k-points): 6.3 min on 16 vCPUs (AMD EPYC).", "r²SCAN DFPT permittivity and Born charges with their ground state (14 atoms, 16 k-points): 80 s on 4 vCPUs (AMD EPYC).", "r²SCAN DFPT permittivity and Born charges with their ground state (14 atoms, 48 k-points, further k-points of its own for the field's response): 9 s on 16 vCPUs (AMD EPYC).", "Together these used 1.9 vCPU-hours."]}}